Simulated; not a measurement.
{"material": "amorphous SiO₂/largely crystalline HfO₂ with an oxide layer of 75% P and 25% Dy", "family": "dipole layers between amorphous silica and largely crystalline hafnia", "design": {"dopant": "Dy", "codopant": "P", "share": 75}, "added_cations_1e14_per_cm2": {"Dy": 1.81, "P": 5.44}, "method": "Learned potentials made this structure. NEP89 quenched the two films, and PET-MAD relaxed them, and then, with every mass set to 25 u, melted the middle of the stack at 5000 K, held it at 3200 K for 4.5 ps, cooled it to 1400 K in 9 ps and then to 100 K, and relaxed it. r²SCAN in our DFT code at 500 eV (PAW, Γ point, dipole correction) then relaxed it for up to 12 steps, towards 0.12 eV/Å. Atoms tagged 0 stayed where the potentials put them, and those tagged 2 moved as one body. The undoped stacks' and crystalline oxides' values were calculated beforehand in our DFT code, with the same PAW files. A threshold shift is the vacuum step of a blank, which is the same stack with a layer of HfO₂, less this stack's. The learned potential is poor for open 4f shells, so it melted Y in place of Dy, and only the DFT relaxation tells the two apart. There Dy is trivalent, with its 4f electrons held in the core, so their levels are left out of the gap. In trials with P alone, no chain of bonds joined the silica to the hafnia in 3 of 16 cells. The shift of such a cell is that of two separate faces with the oxide between them, and not of a bonded gate stack.", "check_against_measurements": "This method missed its check: for six elements, differences between mean shifts were 0.32 V off, where 0.25 was allowed and predicting no change gives 0.44. That supports a large change's direction, and not its size. The other quantities are unchecked. Measured with Dy alone, in other stacks: about −0.25 V from a 1 nm cap, of which an unknown share reached the interface (Van Elshocht et al., Journal of Vacuum Science and Technology B 27, 209, 2009). No measured shift was compared for P.", "limits": "There is no silicon channel, gate metal or fixed charge, and the layer was put at the interface by hand. The potentials have no explicit long-range electrostatics. PET-MAD's energies favour large dipoles more than r²SCAN's do, so it probably exaggerates differences between layers. The slab's free faces can set its gap. The melt's height is fixed by an assumed volume for each oxide, which the added thickness mostly repeats.", "note": "This is one small glass. Its step scatters from glass to glass by 0.6 to 1.2 V, depending on the layer, so only the mean of many is a prediction. A state's shares are as our DFT code divides it among the atoms, and another division would give other shares.", "caution": "Some of these results are doubtful; see the notes after them.", "zero_of_the_shifts": "The blank only adds HfO₂ to HfO₂, which should shift nothing, yet its vacuum step lies 0.26 ± 0.05 V from that of the stack with no layer, for an unknown cause. So the zero of these shifts is unsure by about that much, and those from the blank were mostly more negative than the measured ones.", "threshold_shift_of_all_cells_V": {"mean": -0.463, "standard_error": 0.103, "cells": 126, "mean_from_the_stack_with_no_layer": -0.189}, "r2SCAN": {"vacuum_step_hafnia_less_silica_eV": -2.224, "slab_gap_eV": 3.48, "highest_filled_state_shares": {"O": 0.94, "Si": 0.0, "Hf": 0.02, "P": 0.04, "Dy": 0.0}, "lowest_empty_state_shares": {"O": 0.39, "Si": 0.0, "Hf": 0.61, "P": 0.0, "Dy": 0.0}, "threshold_shift_V": 0.399, "largest_force_left_eV_per_angstrom": 0.217, "dopants": {"Dy": {"effective_coordination_number": 4.59, "oxygen_bond_angstrom": 2.217, "share_of_its_oxygens_on_Si": 0.2, "share_of_its_oxygens_on_Hf": 0.3}, "P": {"effective_coordination_number": 3.89, "oxygen_bond_angstrom": 1.539, "share_of_its_oxygens_on_Si": 0.18, "share_of_its_oxygens_on_Hf": 0.45}}, "Si_O_Si_bridges": 45, "oxygens_on_one_Si": 6, "O_O_bonds": 0}, "structure_from_the_learned_potentials": {"cell_angstrom": [10.5, 10.5, 30.0], "elements": "O Si O O O O O O Si Si O O O Si O O O Si O O Si O O O Si Si O Si Si Si Si O O O O O O Si Si O Si O Si O O O O O Si Si O O O Si O O O Si O O Si O Si O O Si Si O O O O O Hf O O O Hf O O O O O O O O O Hf O Hf O O O O O O O Hf O O O O O Hf O Hf O O O Hf O Hf Hf Hf O O O Hf O Hf Hf O O O Hf Hf O Hf O Hf O O Hf O O O Hf O Hf Hf Hf O Hf O O P O O P Dy O O O O P O O P O O O O O O O O O P O Dy P", "tags": "11000011000111110101000110110001100010001001010111000100100101010110100021211122221122221212212211122111121222221212111121122122212211111212211111111111111111111111111111", "positions_angstrom": [[9.817, 4.101, 12.312], [0.844, 1.313, 9.546], [7.84, 9.416, 5.834], [8.157, 5.403, 7.623], [1.144, 0.239, 6.081], [3.814, 4.537, 5.821], [6.298, 8.781, 10.523], [6.879, 0.888, 9.82], [5.002, 1.686, 6.356], [2.759, 5.348, 6.784], [5.724, 2.92, 5.61], [5.072, 4.608, 16.014], [4.499, 0.029, 10.236], [3.803, 1.405, 10.811], [7.253, 4.653, 11.743], [6.058, 6.823, 12.308], [7.448, 3.324, 9.132], [8.827, 5.069, 11.526], [1.737, 1.59, 8.203], [2.78, 5.303, 16.611], [8.158, 5.497, 5.996], [0.932, 2.723, 5.883], [3.029, 6.828, 6.202], [9.218, 5.047, 9.957], [9.427, 8.141, 11.905], [9.995, 9.21, 8.886], [9.837, 8.607, 10.396], [0.508, 3.011, 12.082], [6.322, 9.556, 6.4], [4.019, 7.942, 6.818], [8.679, 4.283, 8.674], [5.288, 5.59, 10.16], [9.145, 6.565, 11.995], [1.177, 5.092, 6.683], [6.14, 9.698, 8.018], [0.122, 8.522, 5.838], [0.361, 1.983, 13.277], [4.744, 5.787, 8.68], [5.435, 4.437, 6.065], [9.903, 0.354, 8.936], [5.774, 5.344, 11.694], [5.652, 0.36, 5.74], [0.051, 3.935, 6.461], [1.988, 3.777, 12.204], [9.838, 3.474, 7.855], [4.864, 2.577, 10.204], [8.956, 8.503, 7.874], [2.219, 1.042, 10.494], [0.443, 9.003, 14.461], [6.2, 2.272, 9.27], [4.578, 7.365, 8.255], [5.369, 8.294, 5.986], [9.338, 4.465, 5.507], [6.491, 8.365, 12.076], [8.583, 6.984, 5.596], [2.973, 9.179, 6.728], [0.189, 2.435, 10.535], [1.333, 9.26, 6.685], [5.412, 1.902, 7.902], [3.796, 1.954, 12.382], [9.041, 8.372, 6.252], [5.53, 9.136, 13.162], [1.845, 1.586, 6.583], [8.018, 8.776, 12.404], [5.596, 4.886, 7.627], [3.429, 3.472, 12.922], [5.943, 10.067, 9.604], [3.397, 1.702, 6.174], [0.085, 8.492, 12.976], [3.217, 5.222, 8.367], [0.969, 8.95, 8.241], [6.674, 5.241, 5.366], [6.49, 7.69, 24.207], [1.668, 0.826, 18.834], [10.446, 5.952, 24.581], [9.339, 5.757, 20.973], [8.197, 9.617, 19.093], [4.362, 2.443, 20.796], [2.388, 9.448, 24.628], [5.193, 9.439, 24.577], [2.707, 4.192, 22.804], [10.487, 4.203, 22.617], [4.016, 9.376, 20.904], [8.816, 7.633, 19.431], [2.389, 5.942, 24.622], [7.962, 0.693, 22.816], [6.488, 0.691, 24.204], [7.634, 9.444, 24.634], [0.309, 4.134, 20.461], [10.493, 0.695, 22.62], [4.149, 0.609, 18.932], [10.438, 2.455, 24.571], [2.712, 0.693, 22.813], [1.239, 6.11, 20.178], [5.243, 7.685, 22.619], [7.965, 7.698, 22.823], [2.776, 9.535, 18.942], [6.532, 2.208, 17.671], [6.766, 1.155, 15.271], [5.236, 4.189, 22.611], [2.382, 2.447, 24.623], [3.65, 7.598, 18.937], [5.375, 0.472, 20.491], [9.346, 9.541, 20.987], [2.933, 2.459, 19.026], [10.495, 7.709, 22.628], [4.005, 4.411, 19.007], [7.959, 4.199, 22.811], [3.827, 5.942, 23.094], [7.63, 2.444, 24.622], [9.077, 5.948, 23.107], [1.239, 4.196, 24.201], [2.579, 5.797, 18.634], [5.242, 0.686, 22.616], [1.293, 9.299, 20.358], [5.192, 5.935, 24.573], [5.177, 7.576, 20.364], [8.708, 1.835, 16.844], [10.492, 7.698, 20.562], [7.8, 5.857, 19.449], [5.188, 2.443, 24.57], [10.007, 4.055, 16.086], [6.188, 6.822, 18.575], [1.245, 7.698, 24.211], [1.239, 0.696, 24.205], [3.987, 5.947, 21.016], [3.828, 9.443, 23.099], [7.634, 5.94, 24.632], [9.072, 2.448, 23.097], [6.524, 6.067, 20.943], [10.444, 9.456, 24.592], [3.823, 2.443, 23.093], [1.538, 2.472, 20.751], [6.445, 9.17, 20.098], [7.195, 1.05, 20.058], [8.172, 2.355, 18.932], [7.27, 10.375, 17.478], [6.485, 4.192, 24.199], [0.338, 0.731, 20.462], [9.081, 9.448, 23.111], [2.713, 7.695, 22.816], [5.263, 4.357, 20.563], [9.507, 0.696, 18.997], [9.428, 2.594, 20.784], [0.045, 7.77, 17.087], [7.003, 3.934, 19.643], [2.209, 0.995, 15.512], [2.836, 10.143, 15.521], [0.047, 1.761, 15.34], [1.232, 7.902, 18.056], [10.139, 10.226, 15.011], [7.993, 5.504, 17.033], [3.218, 3.673, 14.577], [9.417, 4.924, 17.121], [9.434, 8.719, 17.376], [2.085, 9.232, 14.493], [5.218, 8.79, 14.664], [3.369, 2.893, 16.976], [4.422, 7.522, 14.918], [10.332, 6.191, 17.384], [4.34, 10.095, 15.007], [4.625, 4.526, 12.499], [2.896, 9.506, 16.896], [9.371, 4.295, 18.6], [1.505, 3.999, 18.784], [0.344, 7.73, 15.57], [7.226, 1.228, 16.656], [6.479, 8.603, 15.485], [5.944, 6.575, 16.409], [3.637, 4.098, 16.065]]}, "structure_after_r2SCAN": {"cell_angstrom": [10.5, 10.5, 30.0], "elements": "O Si O O O O O O Si Si O O O Si O O O Si O O Si O O O Si Si O Si Si Si Si O O O O O O Si Si O Si O Si O O O O O Si Si O O O Si O O O Si O O Si O Si O O Si Si O O O O O Hf O O O Hf O O O O O O O O O Hf O Hf O O O O O O O Hf O O O O O Hf O Hf O O O Hf O Hf Hf Hf O O O Hf O Hf Hf O O O Hf Hf O Hf O Hf O O Hf O O O Hf O Hf Hf Hf O Hf O O P O O P Dy O O O O P O O P O O O O O O O O O P O Dy P", "tags": "11000011000111110101000110110001100010001001010111000100100101010110100021211122221122221212212211122111121222221212111121122122212211111212211111111111111111111111111111", "positions_angstrom": [[9.871, 4.059, 12.284], [0.826, 1.29, 9.507], [7.84, 9.416, 5.834], [8.157, 5.403, 7.623], [1.144, 0.239, 6.081], [3.814, 4.537, 5.821], [6.357, 8.743, 10.437], [6.868, 0.885, 9.825], [5.002, 1.686, 6.356], [2.759, 5.348, 6.784], [5.724, 2.92, 5.61], [5.185, 4.356, 15.526], [4.49, -0.019, 10.209], [3.777, 1.357, 10.751], [7.291, 4.586, 11.733], [6.153, 6.78, 12.264], [7.448, 3.324, 9.132], [8.857, 5.02, 11.519], [1.737, 1.59, 8.203], [3.063, 5.263, 16.386], [8.158, 5.497, 5.996], [0.932, 2.723, 5.883], [3.029, 6.828, 6.202], [9.231, 5.046, 9.951], [9.441, 8.079, 11.838], [9.995, 9.21, 8.886], [9.816, 8.536, 10.338], [0.571, 3.022, 11.912], [6.322, 9.556, 6.4], [4.019, 7.942, 6.818], [8.679, 4.283, 8.674], [5.35, 5.586, 10.128], [9.143, 6.514, 12.015], [1.177, 5.092, 6.683], [6.14, 9.698, 8.018], [0.122, 8.522, 5.838], [0.562, 1.911, 13.035], [4.744, 5.787, 8.68], [5.435, 4.437, 6.065], [9.903, 0.354, 8.936], [5.833, 5.308, 11.645], [5.652, 0.36, 5.74], [0.051, 3.935, 6.461], [2.034, 3.81, 11.923], [9.838, 3.474, 7.855], [4.834, 2.549, 10.169], [8.956, 8.503, 7.874], [2.184, 0.988, 10.466], [0.678, 8.978, 14.193], [6.199, 2.268, 9.266], [4.578, 7.365, 8.255], [5.369, 8.294, 5.986], [9.338, 4.465, 5.507], [6.553, 8.324, 11.975], [8.583, 6.984, 5.596], [2.973, 9.179, 6.728], [0.178, 2.478, 10.398], [1.333, 9.26, 6.685], [5.412, 1.902, 7.902], [3.771, 1.917, 12.311], [9.041, 8.372, 6.252], [5.525, 9.113, 12.974], [1.845, 1.586, 6.583], [8.061, 8.75, 12.356], [5.596, 4.886, 7.627], [3.42, 3.467, 12.715], [5.949, 10.058, 9.588], [3.397, 1.702, 6.174], [0.192, 8.441, 12.774], [3.217, 5.222, 8.367], [0.969, 8.95, 8.241], [6.674, 5.241, 5.366], [6.593, 7.508, 23.663], [1.738, 0.678, 18.354], [10.549, 5.77, 24.036], [9.438, 5.588, 20.436], [8.272, 9.465, 18.482], [4.486, 2.24, 20.323], [2.491, 9.266, 24.083], [5.296, 9.257, 24.032], [2.81, 4.011, 22.259], [10.59, 4.022, 22.073], [4.153, 9.207, 20.402], [8.894, 7.485, 18.926], [2.492, 5.76, 24.077], [8.065, 0.512, 22.272], [6.591, 0.509, 23.659], [7.737, 9.262, 24.089], [0.411, 3.985, 19.959], [10.596, 0.513, 22.076], [4.23, 0.438, 18.43], [10.542, 2.273, 24.027], [2.815, 0.511, 22.268], [1.362, 5.957, 19.774], [5.346, 7.503, 22.074], [8.068, 7.516, 22.278], [2.827, 9.402, 18.539], [6.654, 2.161, 17.098], [6.911, 1.092, 14.691], [5.339, 4.008, 22.066], [2.485, 2.265, 24.078], [3.7, 7.49, 18.466], [5.489, 0.303, 19.958], [9.428, 9.386, 20.424], [3.045, 2.267, 18.6], [10.598, 7.527, 22.083], [4.246, 4.098, 18.538], [8.062, 4.017, 22.266], [3.93, 5.76, 22.55], [7.733, 2.262, 24.078], [9.18, 5.766, 22.562], [1.342, 4.014, 23.656], [2.894, 5.573, 18.447], [5.345, 0.504, 22.071], [1.442, 9.217, 20.048], [5.295, 5.753, 24.028], [5.301, 7.431, 19.823], [8.838, 1.789, 16.298], [10.621, 7.592, 19.983], [7.935, 5.705, 18.939], [5.29, 2.261, 24.025], [10.227, 4.001, 15.586], [6.24, 6.59, 18.071], [1.348, 7.516, 23.666], [1.342, 0.515, 23.661], [4.077, 5.732, 20.389], [3.931, 9.261, 22.555], [7.738, 5.759, 24.087], [9.175, 2.266, 22.553], [6.632, 5.906, 20.424], [10.547, 9.274, 24.047], [3.926, 2.262, 22.548], [1.636, 2.301, 20.283], [6.523, 9.008, 19.48], [7.29, 0.892, 19.502], [8.293, 2.178, 18.371], [7.394, 10.357, 16.925], [6.588, 4.01, 23.654], [0.404, 0.581, 19.951], [9.184, 9.266, 22.567], [2.816, 7.514, 22.271], [5.483, 4.136, 20.049], [9.616, 0.505, 18.42], [9.537, 2.4, 20.246], [0.017, 7.683, 16.688], [7.212, 3.763, 19.163], [2.451, 0.926, 15.232], [2.979, 10.042, 15.218], [0.337, 1.728, 15.081], [0.927, 8.042, 17.883], [10.413, 10.178, 14.832], [8.161, 5.363, 16.532], [3.082, 3.691, 14.328], [9.593, 4.814, 16.633], [9.218, 8.413, 16.715], [2.311, 9.237, 14.052], [5.318, 8.678, 14.462], [3.41, 2.782, 16.596], [4.476, 7.438, 14.685], [10.479, 6.092, 16.951], [4.537, 9.985, 14.956], [4.654, 4.5, 12.4], [2.782, 9.279, 16.511], [9.54, 4.136, 18.081], [1.69, 3.875, 18.377], [0.664, 7.703, 15.296], [7.354, 1.193, 16.075], [6.626, 8.398, 15.165], [6.056, 6.32, 15.931], [3.725, 4.004, 15.74]]}, "notes_on_the_results": {"known_limit": "Where our DFT code holds a lanthanide's 4f shell in the core, it uses pslibrary's PAW files with an added f projector. That projector was set by agreement with VASP, so a repeat in VASP isn't wholly independent. "}, "run_times": ["melt and quench of 2 cells with the learned potential PET-MAD, 64 runs (170 atoms): 3,767 to 6,128 s each on 4 vCPUs (AMD EPYC).", "r²SCAN relaxation in our DFT code, 128 runs (170 atoms): 126 to 942 s each on 16 vCPUs (AMD EPYC, Intel Xeon).", "HSE06 single point in our DFT code, 4 runs (170 atoms): 458 to 932 s each on 16 vCPUs (AMD EPYC, Intel Xeon)."]}